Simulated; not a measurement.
{"formula": "Na2Be4(B2O5)(BO3)2", "space_group": "P1", "property": "a calculation that gave no result", "of": "the gap and the moments in HISS, a hybrid with two range separations", "method": {"name": "a middle-range hybrid, starting from the crystal as relaxed in r²SCAN", "program": "dft", "in_general": "HISS has exact exchange only at middle range (Lucero et al., 2012). Spin–orbit coupling and zero-point motion are left out. Allowing for those, in our tests it usually beat HSE06 in main-group semiconductors above 1.5 eV (tetrahedral ones mostly within 0.3), copper and silver halides, and wide-gap ionic crystals, though there it stays too narrow. Narrower gaps were too wide, and transition-metal oxides' by up to 3 eV. The DFT code gives the levels and the moments, and our own scripts find the band edges among them."}, "notes": ["Its times may leave out other runs that it had begun."], "structure": {"cell": {"a": 8.833, "b": 12.73, "c": 15.227, "alpha": 90, "beta": 89.98, "gamma": 69.61}, "sites": [["Na", "1a", 0, 0, 0], ["Na", "1a", 0.0038, 0.5012, 0.6624], ["Na", "1a", 0.0246, 0.4315, 0.2057], ["Na", "1a", 0.0282, 0.9516, 0.5334], ["Na", "1a", 0.1128, 0.5442, 0.9013], ["Na", "1a", 0.1223, 0.9852, 0.7621], ["Na", "1a", 0.1273, 0.4668, 0.4373], ["Na", "1a", 0.1839, 0.9072, 0.2991], ["Na", "1a", 0.475, 0.0304, 0.7975], ["Na", "1a", 0.5234, 0.485, 0.9381], ["Na", "1a", 0.5262, 0.9624, 0.2608], ["Na", "1a", 0.5279, 0.4134, 0.4033], ["Na", "1a", 0.623, 0.0028, 0.0396], ["Na", "1a", 0.6254, 0.513, 0.7014], ["Na", "1a", 0.6471, 0.96, 0.5085], ["Na", "1a", 0.6575, 0.4373, 0.1597], ["Be", "1a", 0.0341, 0.7934, 0.8874], ["Be", "1a", 0.0352, 0.264, 0.0613], ["Be", "1a", 0.0439, 0.2723, 0.5518], ["Be", "1a", 0.0623, 0.7396, 0.3931], ["Be", "1a", 0.0979, 0.1872, 0.8896], ["Be", "1a", 0.1036, 0.6871, 0.0554], ["Be", "1a", 0.1071, 0.1499, 0.3971], ["Be", "1a", 0.1124, 0.6582, 0.5622], ["Be", "1a", 0.2892, 0.2979, 0.8066], ["Be", "1a", 0.3009, 0.7772, 0.6369], ["Be", "1a", 0.3088, 0.2537, 0.3092], ["Be", "1a", 0.3149, 0.7701, 0.1462], ["Be", "1a", 0.3312, 0.1813, 0.6459], ["Be", "1a", 0.3337, 0.7, 0.809], ["Be", "1a", 0.3338, 0.1772, 0.1374], ["Be", "1a", 0.3586, 0.6506, 0.3028], ["Be", "1a", 0.5326, 0.2803, 0.0627], ["Be", "1a", 0.5395, 0.7896, 0.8976], ["Be", "1a", 0.5453, 0.253, 0.5557], ["Be", "1a", 0.5504, 0.7547, 0.39], ["Be", "1a", 0.5905, 0.1911, 0.8955], ["Be", "1a", 0.6067, 0.6686, 0.0521], ["Be", "1a", 0.6109, 0.6771, 0.5612], ["Be", "1a", 0.6182, 0.1462, 0.388], ["Be", "1a", 0.7911, 0.2928, 0.8114], ["Be", "1a", 0.8071, 0.7627, 0.1475], ["Be", "1a", 0.8076, 0.7856, 0.6382], ["Be", "1a", 0.8154, 0.2526, 0.3065], ["Be", "1a", 0.8282, 0.6971, 0.8055], ["Be", "1a", 0.8342, 0.1656, 0.1389], ["Be", "1a", 0.8356, 0.189, 0.6475], ["Be", "1a", 0.8544, 0.6542, 0.3127], ["B", "1a", 0.0611, 0.2392, 0.7244], ["B", "1a", 0.072, 0.725, 0.7249], ["B", "1a", 0.0782, 0.1944, 0.2259], ["B", "1a", 0.0829, 0.708, 0.2247], ["B", "1a", 0.3025, 0.2464, 0.9748], ["B", "1a", 0.3053, 0.4828, 0.0923], ["B", "1a", 0.3118, 0.7465, 0.9765], ["B", "1a", 0.3158, 0.9854, 0.9392], ["B", "1a", 0.3174, 0.4588, 0.2605], ["B", "1a", 0.3219, 0.9711, 0.1088], ["B", "1a", 0.3299, 0.9783, 0.6079], ["B", "1a", 0.3308, 0.2029, 0.4747], ["B", "1a", 0.3339, 0.7057, 0.4753], ["B", "1a", 0.3405, 0.9572, 0.4389], ["B", "1a", 0.3455, 0.4883, 0.7642], ["B", "1a", 0.3493, 0.4576, 0.5933], ["B", "1a", 0.5644, 0.7467, 0.7248], ["B", "1a", 0.5659, 0.2298, 0.7267], ["B", "1a", 0.5738, 0.2062, 0.2244], ["B", "1a", 0.5897, 0.6927, 0.2235], ["B", "1a", 0.8002, -0.0072, 0.8502], ["B", "1a", 0.8081, 0.2376, 0.9759], ["B", "1a", 0.8166, 0.7393, 0.9756], ["B", "1a", 0.8166, 0.4719, 0.5176], ["B", "1a", 0.8185, 0.2191, 0.4749], ["B", "1a", 0.8197, 0.9869, 0.682], ["B", "1a", 0.8203, 0.4553, 0.3519], ["B", "1a", 0.8259, 0.7197, 0.4742], ["B", "1a", 0.8353, 0.9627, 0.1821], ["B", "1a", 0.8403, 0.4889, 0.8478], ["B", "1a", 0.8436, 0.4695, 0.0161], ["B", "1a", 0.8674, 0.9475, 0.3512], ["O", "1a", 0.0045, 0.7116, 0.1469], ["O", "1a", 0.011, 0.177, 0.303], ["O", "1a", 0.0153, 0.6901, 0.302], ["O", "1a", 0.1875, 0.0192, 0.4155], ["O", "1a", 0.2017, 0.5281, 0.5681], ["O", "1a", 0.207, 0.255, 0.7239], ["O", "1a", 0.2096, 0.5592, 0.0358], ["O", "1a", 0.213, 0.7469, 0.7237], ["O", "1a", 0.2126, 0.0584, 0.8824], ["O", "1a", 0.2166, 0.2213, 0.225], ["O", "1a", 0.2191, 0.2618, 0.8975], ["O", "1a", 0.228, 0.2389, 0.0522], ["O", "1a", 0.2293, 0.7243, 0.2273], ["O", "1a", 0.23, 0.7574, 0.898], ["O", "1a", 0.2309, 0.7557, 0.0544], ["O", "1a", 0.2435, 0.7237, 0.5511], ["O", "1a", 0.244, 0.2238, 0.5513], ["O", "1a", 0.2465, 0.4749, 0.1771], ["O", "1a", 0.248, 0.2093, 0.3972], ["O", "1a", 0.2501, 0.9089, 0.6314], ["O", "1a", 0.2616, 0.4275, 0.7994], ["O", "1a", 0.2597, 0.9751, 0.0235], ["O", "1a", 0.2617, 0.6945, 0.3977], ["O", "1a", 0.2875, 0.3836, 0.3155], ["O", "1a", 0.307, 0.8949, 0.1667], ["O", "1a", 0.3531, 0.0534, 0.6643], ["O", "1a", 0.3835, 0.5667, 0.8118], ["O", "1a", 0.3952, 0.0453, 0.1312], ["O", "1a", 0.3954, 0.9694, 0.5231], ["O", "1a", 0.405, 0.4671, 0.6783], ["O", "1a", 0.408, 0.5202, 0.2862], ["O", "1a", 0.4456, 0.8858, 0.3818], ["O", "1a", 0.446, 0.3808, 0.5376], ["O", "1a", 0.4556, 0.412, 0.0695], ["O", "1a", 0.4638, 0.2333, 0.9766], ["O", "1a", 0.4673, 0.9207, 0.9149], ["O", "1a", 0.4752, 0.7231, 0.9738], ["O", "1a", 0.4836, 0.7498, 0.8022], ["O", "1a", 0.4881, 0.2237, 0.8043], ["O", "1a", 0.4902, 0.7023, 0.4764], ["O", "1a", 0.4906, 0.2167, 0.1474], ["O", "1a", 0.4958, 0.1791, 0.4753], ["O", "1a", 0.4993, 0.21, 0.6498], ["O", "1a", 0.5, 0.7202, 0.6492], ["O", "1a", 0.5066, 0.1834, 0.2998], ["O", "1a", 0.511, 0.6908, 0.1463], ["O", "1a", 0.5145, 0.6911, 0.302], ["O", "1a", 0.6921, 0.5385, 0.0362], ["O", "1a", 0.6962, 0.0611, 0.9089], ["O", "1a", 0.7063, 0.2532, 0.7264], ["O", "1a", 0.7098, 0.763, 0.7237], ["O", "1a", 0.7215, 0.2191, 0.2247], ["O", "1a", 0.719, 0.2582, 0.9005], ["O", "1a", 0.7242, 0.0171, 0.3835], ["O", "1a", 0.7269, 0.5504, 0.5747], ["O", "1a", 0.7318, 0.2397, 0.0546], ["O", "1a", 0.7349, 0.7502, 0.5494], ["O", "1a", 0.7359, 0.2242, 0.3968], ["O", "1a", 0.7365, 0.7452, 0.8977], ["O", "1a", 0.74, 0.222, 0.5525], ["O", "1a", 0.7407, 0.734, 0.0529], ["O", "1a", 0.743, 0.6965, 0.2239], ["O", "1a", 0.7449, -0.005, 0.7641], ["O", "1a", 0.7471, 0.7245, 0.3962], ["O", "1a", 0.7488, 0.8952, 0.164], ["O", "1a", 0.7517, 0.4604, 0.4355], ["O", "1a", 0.7586, 0.423, 0.8192], ["O", "1a", 0.7984, 0.3814, 0.2931], ["O", "1a", 0.8108, 0.9083, 0.6243], ["O", "1a", 0.8478, 0.039, 0.1225], ["O", "1a", 0.8659, 0.5661, 0.7936], ["O", "1a", 0.8998, 0.0571, 0.6614], ["O", "1a", 0.9064, 0.4774, 0.9326], ["O", "1a", 0.9051, 0.523, 0.3309], ["O", "1a", 0.9106, 0.9553, 0.2635], ["O", "1a", 0.9318, 0.3926, 0.075], ["O", "1a", 0.9519, 0.9243, 0.8726], ["O", "1a", 0.9696, 0.404, 0.5377], ["O", "1a", 0.9725, 0.7395, 0.9744], ["O", "1a", 0.9726, 0.2123, 0.9746], ["O", "1a", 0.9776, 0.2083, 0.4747], ["O", "1a", 0.9795, 0.8718, 0.4022], ["O", "1a", 0.9842, 0.2376, 0.6468], ["O", "1a", 0.9893, 0.2248, 0.8015], ["O", "1a", 0.9919, 0.685, 0.4757], ["O", "1a", 0.9972, 0.724, 0.8036], ["O", "1a", 1.0019, 0.7033, 0.6499], ["O", "1a", 1.003, 0.1926, 0.1473]], "relaxed_in": "r²SCAN", "starting_structure": "a measured one from the Crystallography Open Database"}, "notes_on_the_results": {"notes": ["The run of HISS didn't finish."]}, "run_times": {"this_calculation": ["HISS single point with band energies, unfinished (168 atoms, 4 k-points, bands at 1 k-point): 15 h on 32 vCPUs (AMD EPYC)."]}}